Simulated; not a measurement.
{"formula": "V2MoRh", "space_group": "P4/mmm", "property": "electric field gradients and quadrupole couplings", "method": {"name": "r²SCAN", "program": "dft", "known_error": "In our tests on 74 crystals, none a known magnet or with a U, 83 quadrupole couplings lay typically 10% from the measured ones, but small ones can be far off, and in four salts with nearly degenerate d orbitals Fe's Mössbauer splittings were mostly 1.6 to 3 times too large."}, "notes": ["The gradients are for atoms at rest. Vzz is the tensor's principal value of largest size. A coupling is the size of eQVzz/h, for the isotope's tabulated quadrupole moment Q (Stone, IAEA, INDC(NDS)-0833, 2021).", "The gradients are those of the magnetic state, whose order, uneven filling of the orbitals or slight distortion can give a site a gradient or an asymmetry that the structure's symmetry forbids. Where it makes a site's atoms differ, the largest is given. An NQR line leaves out the hyperfine field of that order, which would split it."], "caution": "Some of these results are doubtful; see the notes after them.", "values": {"sites": {"V": {"Vzz_1e21_V_per_m2": 1.57, "asymmetry": 0.64, "Vzz_axis": "at right angles to c", "isotope": "51V", "quadrupole_coupling_size_MHz": 1.98, "highest_NQR_line_MHz": 0.406}, "Mo": {"Vzz_1e21_V_per_m2": -7.94, "asymmetry": 0.0, "isotope": "95Mo", "quadrupole_coupling_size_MHz": 4.22, "highest_NQR_line_MHz": 1.27}, "Rh": {"Vzz_1e21_V_per_m2": 8.3, "asymmetry": 0.0}}}, "structure": {"cell": {"a": 4.287, "c": 3.03}, "sites": [["V", "2e", 0, 0.5, 0.5], ["Mo", "1a", 0, 0, 0], ["Rh", "1c", 0.5, 0.5, 0]], "relaxed_in": "r²SCAN", "starting_structure": "a calculated one from the Alexandria database"}, "ground_state": {"method": "r²SCAN", "program": "dft", "energy_above_hull_meV_per_atom": 47, "magnetic_order": "ferrimagnetic"}, "notes_on_the_results": {"notes": ["By Löwdin's projections, V's d orbitals hold 3.84 electrons, and dxy + dx²−y² − (dxz + dyz)/2 − dz² is +0.20, with z along the axis of Vzz. These counts move charge from anions to cations, so they compare only between sites with like neighbours, and to about 0.03 electron. A positive imbalance makes Vzz more positive, but uneven p orbitals, which aren't counted, often outweigh it.", "At Mo and Rh, a coarser mesh of k-points may change the gradient by up to a quarter, or by 0.04 × 10²¹ V/m² where it is small.", "The remaining notes are on the crystal's structure and ground state.", "DFT often gives a metal weak moments that the real one lacks, so this one's may not be real."]}, "run_times": {"this_property": ["r²SCAN single point with electric field gradients, 2 runs (4 atoms, spin-polarised): 37 s (7,056 k-points) and 82 s (17,576 k-points) on 16 vCPUs (Intel Xeon).", "r²SCAN single point (4 atoms, 3,630 k-points, spin-polarised): 2.0 min on 4 vCPUs (Intel Xeon).", "Together these used 40 vCPU-minutes."]}}